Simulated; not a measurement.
{"material": "amorphous Ca₆₈Zr₂₀B₇P₅", "nominal_atomic_percent": {"B": 7.0, "Ca": 68.0, "P": 5.0, "Zr": 20.0}, "how_its_cells_were_made": "The learned potential PET-MAD-S 1.6 cooled 6 melts of about 100 atoms (starting temperature 3700 to 4300 K) at 100 to 120 K/ps, with its pressure corrected to DFT's, to 45% of their starting temperature, and then to 300 K in a few ps. VASP, in r²SCAN at one k-point, without spin, then relaxed each glass's atoms and volume at 0 K. So fast a quench leaves more disorder than a real glass has, and the composition may really crystallise or unmix.", "caution": "Some of these results are doubtful; see the notes after them.", "cell": "Number 2 of 6. One cell's values scatter about the glass's.", "atoms_in_the_cell": {"B": 7, "Ca": 68, "P": 5, "Zr": 20}, "structure": {"method": "A learned potential's quench, relaxed in r²SCAN by VASP.", "cubic_cell_side_angstrom": 15.169, "positions_angstrom": {"B": [[0.95, 2.16, 8.99], [13.46, 14.63, 7.72], [13.88, 13.8, 9.28], [11.09, 14.38, 5.57], [11.53, 13.67, 4.03], [11.95, 13.97, 7.01], [1.02, 1.79, 10.63]], "Ca": [[0.54, 13.55, 11.28], [11.21, 2.59, 0.94], [10.89, 10.25, 14.51], [7.62, 7.13, 8.12], [3.84, 12.33, 8.4], [13.07, 11.23, 11.09], [14.7, 1.69, 15.13], [13.44, 7.58, 12.8], [9.82, 6.01, 2.81], [0.77, 10.32, 8.34], [10.02, 10.8, 8.96], [4.14, 4.42, 13.3], [7.72, 7.99, 0.48], [4.43, 6.24, 1.76], [13.01, 5.61, 4.9], [9.71, 13.09, 12.04], [3.1, 2.6, 1.27], [12.57, 8.41, 2.0], [1.72, 6.97, 14.27], [7.06, 13.8, 9.72], [0.91, 7.02, 6.58], [1.18, 7.91, 2.85], [4.17, 5.81, 5.67], [9.45, 8.22, 11.7], [5.99, 14.5, 6.06], [7.36, 11.1, 6.44], [9.69, 13.83, 0.89], [6.0, 3.13, 8.03], [2.57, 1.22, 12.8], [7.38, 1.18, 2.9], [9.17, 1.57, 9.59], [10.63, 5.75, 14.41], [6.4, 10.15, 10.38], [0.44, 12.28, 3.03], [12.22, 1.33, 12.39], [7.1, 11.34, 14.06], [14.05, 5.07, 1.05], [4.31, 13.02, 12.14], [7.38, 4.39, 4.84], [7.21, 4.06, 0.47], [3.69, 10.23, 0.65], [5.73, 1.69, 11.41], [13.89, 9.86, 5.07], [1.71, 13.65, 15.06], [5.28, 7.92, 13.05], [6.38, 12.0, 2.61], [2.24, 9.97, 11.82], [6.48, 8.3, 4.2], [14.94, 10.29, 14.98], [12.98, 13.37, 14.31], [12.68, 7.77, 8.88], [0.02, 3.91, 12.33], [10.35, 8.12, 5.83], [3.73, 14.25, 2.84], [1.12, 6.72, 10.2], [1.07, 4.06, 4.23], [5.69, 15.04, 14.92], [14.08, 4.07, 8.25], [3.01, 10.8, 4.99], [8.74, 1.39, 13.44], [10.27, 4.41, 7.7], [3.23, 0.63, 8.75], [9.46, 10.28, 2.88], [7.73, 4.88, 11.66], [4.16, 8.75, 7.78], [3.85, 2.09, 5.02], [11.6, 4.61, 11.23], [4.6, 6.05, 9.86]], "P": [[12.75, 3.82, 13.9], [12.03, 9.88, 7.17], [11.88, 2.26, 9.5], [0.25, 12.13, 6.08], [15.06, 1.06, 12.09]], "Zr": [[12.24, 12.09, 2.53], [8.96, 1.18, 5.95], [14.15, 0.97, 9.57], [10.65, 3.23, 4.63], [0.04, 1.38, 6.57], [11.92, 1.28, 6.89], [10.78, 0.72, 3.66], [1.86, 14.26, 5.53], [11.15, 11.91, 5.6], [2.29, 3.82, 7.74], [13.25, 12.13, 7.78], [9.02, 13.6, 4.37], [0.65, 13.91, 8.01], [9.52, 13.83, 7.35], [2.69, 3.39, 10.24], [13.16, 14.69, 2.17], [13.65, 14.11, 5.24], [13.4, 2.0, 3.82], [0.69, 0.61, 3.46], [11.63, 14.38, 9.4]]}}, "density": {"method": "The volume that VASP's r²SCAN gave after the learned potential's quench.", "known_error": "Against 31 measured amorphous metals it was 3% high on average, and its root-mean-square error in a change was 9%.", "g_per_cm3": 2.27}, "resistivity": {"method": "Calculated by the Kubo–Greenwood formula, in r²SCAN without spin, by our plane-wave PAW DFT code, at 500 eV on a shifted 3×3×3 mesh. The formula's delta function is broadened to a half-width of 0.1 eV at 1/e of its height. The conductivity is averaged over the axes. The structure is VASP's relaxed one, with no thermal motion, so the temperature enters only by the Fermi function. Spin–orbit coupling, localisation beyond the cell, and a real sample's impurities, voids and surfaces are left out.", "known_error": "It narrowly missed our bar on 93 measured amorphous metals with under 40% of Mn, Fe and Co. It was about 10% low on average, and the root-mean-square error of the logarithm was 26% (32% among films), against 53% for one constant. By a split made afterwards, the 71 that are based on transition metals give 21% against 28%, with 83% of clearly different pairs in the right order, where our bar is 85%. All ten that measure over 300 µΩ cm came out at 0.4 to 0.7 of that. Only one of the 93 held nitrogen, and none was a boride or phosphide of an early transition metal.", "at_300_k_microohm_cm": 131.0, "at_other_broadenings_microohm_cm": {"0.05 eV": 130.0, "0.2 eV": 141.0, "0.4 eV": 176.0}, "notes_on_the_results": {"cautions": ["Among the checked alloys that were calculated at 100 to 200 µΩ cm, one constant did as well as this method (22%), so a small difference from another such alloy may not be real."]}}, "density_of_states": {"method": "Our sums over the same levels, in r²SCAN without spin, by our plane-wave PAW DFT code, each broadened by exp(−x²/s²) with s = 0.15 eV, and counting both spins.", "known_error": "It wasn't checked against measurements. A measured Sommerfeld coefficient is larger than the bare one, by the electrons' coupling to vibrations and spins.", "at_the_fermi_level_per_ev_and_atom": 1.0}, "notes_on_the_results": {"caution": ["Some or all of this alloy's cells have partly unmixed, into domains about as wide as a cell. So the values can depend on the cell's size, and needn't be a uniform glass's."]}, "run_times": ["r²SCAN ground state and Kubo–Greenwood sums in our DFT code (100 atoms): 650 s on 16 vCPUs (AMD EPYC)."]}